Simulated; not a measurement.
{"material": "amorphous SiO₂/largely crystalline HfO₂ with an oxide layer of Ba", "family": "dipole layers between amorphous silica and largely crystalline hafnia", "design": {"dopant": "Ba", "codopant": null, "share": 50}, "added_cations_1e14_per_cm2": {"Ba": 7.26}, "method": "Learned potentials made this structure. NEP89 quenched the two films, and PET-MAD relaxed them, and then, with every mass set to 25 u, melted the middle of the stack at 5000 K, held it at 3200 K for 4.5 ps, cooled it to 1400 K in 9 ps and then to 100 K, and relaxed it. r²SCAN at 500 eV (PAW, Γ point, dipole correction) then relaxed it for up to 12 steps, towards 0.12 eV/Å. Atoms tagged 0 stayed where the potentials put them, and those tagged 2 moved as one body. The undoped stacks' and crystalline oxides' values were calculated beforehand in the DFT code, with the same PAW files. A threshold shift is the vacuum step of a blank, which is the same stack with a layer of HfO₂, less this stack's.", "check_against_measurements": "This method missed its check: for six elements, differences between mean shifts were 0.32 V off, where 0.25 was allowed and predicting no change gives 0.44. That supports a large change's direction, and not its size. The other quantities are unchecked. No measured shift was compared for Ba.", "limits": "There is no silicon channel, gate metal or fixed charge, and the layer was put at the interface by hand. The potentials have no explicit long-range electrostatics. PET-MAD's energies favour large dipoles more than r²SCAN's do, so it probably exaggerates differences between layers. The slab's free faces can set its gap. The melt's height is fixed by an assumed volume for each oxide, which the added thickness mostly repeats.", "note": "This is one small glass. Its step scatters from glass to glass by 0.6 to 1.2 V, depending on the layer, so only the mean of many is a prediction. A state's shares are as the DFT code divides it among the atoms, and another division would give other shares.", "zero_of_the_shifts": "The blank only adds HfO₂ to HfO₂, which should shift nothing, yet its vacuum step lies 0.26 ± 0.05 V from that of the stack with no layer, for an unknown cause. So the zero of these shifts is unsure by about that much, and those from the blank were mostly more negative than the measured ones.", "threshold_shift_of_all_cells_V": {"mean": -1.329, "standard_error": 0.079, "cells": 126, "mean_from_the_stack_with_no_layer": -1.066}, "r2SCAN": {"vacuum_step_hafnia_less_silica_eV": 0.902, "slab_gap_eV": 3.118, "highest_filled_state_shares": {"Si": 0.0, "O": 0.96, "Hf": 0.04, "Ba": 0.0}, "lowest_empty_state_shares": {"Si": 0.14, "O": 0.63, "Hf": 0.01, "Ba": 0.22}, "threshold_shift_V": -2.819, "largest_force_left_eV_per_angstrom": 0.093, "dopants": {"Ba": {"effective_coordination_number": 5.41, "oxygen_bond_angstrom": 2.686, "share_of_its_oxygens_on_Si": 0.28, "share_of_its_oxygens_on_Hf": 0.81}}, "Si_O_Si_bridges": 45, "oxygens_on_one_Si": 6, "O_O_bonds": 0}, "structure_from_the_learned_potentials": {"cell_angstrom": [10.5, 10.5, 30.0], "elements": "Si Si O O Si O Si O O O O O Si O O O Si O O O O Si O O Si O O O O O Si O O O O O O Si O O Si O O O Si O O O O O O Si O Si O O O Si O Si Si O Si Si Si Si Si O Si O Si O O O O Hf O Hf O O Hf O O Hf Hf Hf O Hf Hf O Hf O O O O O O O O Hf Hf O O O Hf Hf O Hf O O O O O Hf O O Hf Hf O O O Hf O O O O O Hf O O O Hf Hf O O O O Hf Hf Hf O O O O Ba O O Ba Ba Ba Ba Ba Ba O O O Ba O O O", "tags": "1110110010101001010011110011100110001110111001110010000001111010000001102221222211111211211112222121222122122211211222111121112111222122112121211111111111111111", "positions_angstrom": [[7.148, 8.036, 12.337], [9.676, 3.394, 11.222], [9.648, 7.814, 10.098], [8.092, 8.083, 7.924], [0.211, 2.822, 9.217], [2.005, 0.354, 13.784], [3.524, 4.917, 7.949], [3.116, 3.634, 7.005], [1.32, 9.463, 9.839], [4.098, 6.416, 5.457], [4.104, 3.167, 11.509], [0.769, 2.7, 6.028], [0.483, 8.421, 10.828], [2.774, 8.664, 6.427], [2.64, 6.227, 7.59], [7.453, 1.31, 9.993], [5.498, 5.743, 6.09], [0.316, 4.13, 10.27], [1.29, 6.825, 5.502], [4.812, 10.078, 6.021], [3.635, 8.536, 10.641], [4.36, 4.626, 10.777], [7.414, 6.783, 11.257], [3.178, 0.712, 10.728], [6.309, 0.128, 6.216], [5.06, 5.32, 7.596], [0.313, 9.218, 12.239], [3.839, 5.883, 11.699], [3.388, 4.596, 9.504], [6.863, 2.955, 7.659], [2.055, 2.389, 6.984], [5.103, 2.05, 9.345], [8.194, 7.936, 13.536], [10.346, 6.828, 7.843], [1.585, 2.335, 8.542], [8.13, 5.674, 8.937], [9.94, 0.6, 13.934], [7.118, 0.593, 11.42], [5.526, 0.925, 11.728], [6.619, 6.899, 6.033], [9.031, 1.879, 13.62], [9.906, 1.982, 10.385], [2.994, 7.754, 13.14], [3.594, 10.123, 8.456], [2.75, 7.057, 6.196], [8.315, 4.278, 11.208], [5.916, 4.8, 10.374], [7.318, 9.504, 11.524], [6.418, 1.572, 5.456], [9.166, 7.465, 5.602], [7.888, 1.428, 12.567], [3.431, 10.082, 6.85], [10.021, 4.987, 6.091], [7.791, 7.989, 6.316], [2.642, 0.963, 6.486], [6.151, 4.342, 5.482], [6.517, 0.387, 7.801], [2.986, 7.361, 11.611], [5.633, 7.882, 12.84], [2.909, 9.81, 9.892], [4.447, 1.719, 10.786], [9.66, 3.036, 8.011], [7.416, 5.416, 10.42], [9.029, 7.041, 8.763], [10.364, 6.546, 6.232], [6.956, 3.012, 6.026], [6.589, 1.735, 8.686], [8.534, 3.008, 5.629], [9.867, 3.431, 6.437], [9.935, 3.075, 12.802], [0.67, 9.937, 13.719], [7.341, 9.453, 5.763], [5.965, 7.436, 24.538], [8.357, 9.185, 22.53], [3.157, 0.436, 24.485], [5.159, 8.237, 17.209], [5.636, 2.186, 22.727], [9.774, 0.432, 23.016], [5.964, 0.437, 24.538], [3.108, 9.187, 22.528], [9.968, 9.149, 20.017], [4.74, 1.884, 18.462], [9.908, 0.505, 20.885], [0.321, 2.264, 20.263], [4.46, 6.392, 14.049], [7.108, 9.185, 24.115], [10.238, 7.374, 20.992], [3.409, 2.718, 19.805], [4.523, 7.436, 23.011], [1.718, 3.79, 20.454], [3.368, 9.104, 20.079], [5.864, 10.115, 16.435], [4.562, 6.46, 17.919], [5.636, 5.685, 22.726], [3.107, 2.187, 22.529], [0.715, 0.433, 24.541], [3.107, 5.689, 22.529], [9.91, 2.441, 18.544], [8.405, 3.937, 24.49], [4.344, 5.748, 19.776], [1.86, 5.683, 24.116], [5.964, 3.937, 24.539], [0.385, 9.185, 22.728], [7.401, 2.077, 17.43], [7.11, 5.685, 24.116], [1.86, 2.184, 24.116], [0.492, 9.006, 15.006], [7.109, 2.185, 24.116], [0.715, 3.934, 24.544], [3.155, 3.936, 24.484], [3.344, 8.952, 18.027], [3.247, 5.078, 14.916], [8.357, 2.187, 22.531], [8.02, 6.447, 18.553], [9.788, 9.302, 18.085], [3.157, 7.436, 24.487], [9.772, 7.434, 23.016], [4.524, 3.937, 23.012], [1.938, 1.417, 19.412], [4.661, 3.963, 20.877], [7.953, 8.086, 19.905], [0.631, 5.634, 20.421], [0.385, 5.684, 22.729], [4.699, 7.632, 20.819], [2.388, 6.442, 19.779], [6.533, 5.469, 19.378], [0.384, 2.184, 22.731], [9.136, 3.19, 16.886], [9.764, 3.972, 20.917], [5.634, 9.245, 18.952], [0.716, 7.434, 24.541], [1.861, 9.183, 24.115], [9.772, 3.934, 23.017], [1.437, 9.282, 19.908], [8.406, 7.436, 24.49], [8.406, 0.434, 24.488], [3.515, 4.229, 18.528], [6.555, 9.268, 20.682], [4.524, 0.437, 23.013], [6.202, 0.679, 18.143], [5.635, 9.187, 22.725], [4.466, 0.125, 20.862], [8.357, 5.688, 22.531], [4.376, 7.785, 15.434], [1.414, 10.399, 17.321], [7.189, 0.47, 19.973], [8.165, 4.886, 17.036], [1.955, 6.096, 17.065], [1.866, 3.127, 14.163], [8.435, 5.525, 14.36], [5.524, 4.154, 16.779], [8.493, 9.342, 15.798], [7.25, 3.136, 20.413], [10.042, 5.91, 18.771], [8.469, 2.562, 14.933], [1.481, 7.131, 11.047], [4.368, 9.897, 13.9], [6.045, 5.309, 14.387], [7.139, 7.505, 17.112], [0.309, 3.763, 15.954]]}, "structure_after_r2SCAN": {"cell_angstrom": [10.5, 10.5, 30.0], "elements": "Si Si O O Si O Si O O O O O Si O O O Si O O O O Si O O Si O O O O O Si O O O O O O Si O O Si O O O Si O O O O O O Si O Si O O O Si O Si Si O Si Si Si Si Si O Si O Si O O O O Hf O Hf O O Hf O O Hf Hf Hf O Hf Hf O Hf O O O O O O O O Hf Hf O O O Hf Hf O Hf O O O O O Hf O O Hf Hf O O O Hf O O O O O Hf O O O Hf Hf O O O O Hf Hf Hf O O O O Ba O O Ba Ba Ba Ba Ba Ba O O O Ba O O O", "tags": "1110110010101001010011110011100110001110111001110010000001111010000001102221222211111211211112222121222122122211211222111121112111222122112121211111111111111111", "positions_angstrom": [[7.179, 7.99, 12.299], [9.655, 3.363, 11.195], [9.661, 7.826, 10.071], [8.092, 8.083, 7.924], [0.213, 2.818, 9.214], [2.157, 0.286, 13.656], [3.524, 4.917, 7.949], [3.116, 3.634, 7.005], [1.337, 9.449, 9.783], [4.098, 6.416, 5.457], [4.118, 3.146, 11.492], [0.769, 2.7, 6.028], [0.508, 8.416, 10.788], [2.774, 8.664, 6.427], [2.64, 6.227, 7.59], [7.476, 1.292, 9.962], [5.498, 5.743, 6.09], [0.289, 4.129, 10.248], [1.29, 6.825, 5.502], [4.812, 10.078, 6.021], [3.636, 8.524, 10.634], [4.364, 4.599, 10.749], [7.492, 6.731, 11.243], [3.199, 0.701, 10.717], [6.309, 0.128, 6.216], [5.06, 5.32, 7.596], [0.351, 9.236, 12.176], [3.84, 5.855, 11.643], [3.376, 4.56, 9.485], [6.863, 2.955, 7.659], [2.055, 2.389, 6.984], [5.109, 2.042, 9.341], [8.206, 7.957, 13.508], [10.346, 6.828, 7.843], [1.585, 2.335, 8.542], [8.13, 5.674, 8.937], [10.12, 0.656, 13.883], [7.156, 0.539, 11.38], [5.576, 0.919, 11.713], [6.619, 6.899, 6.033], [9.095, 1.845, 13.568], [9.942, 1.948, 10.368], [3.013, 7.678, 13.138], [3.594, 10.123, 8.456], [2.75, 7.057, 6.196], [8.264, 4.169, 11.12], [5.904, 4.803, 10.328], [7.307, 9.446, 11.442], [6.418, 1.572, 5.456], [9.166, 7.465, 5.602], [8.0, 1.313, 12.504], [3.431, 10.082, 6.85], [10.021, 4.987, 6.091], [7.791, 7.989, 6.316], [2.642, 0.963, 6.486], [6.151, 4.342, 5.482], [6.517, 0.387, 7.801], [2.993, 7.34, 11.607], [5.652, 7.796, 12.736], [2.92, 9.798, 9.896], [4.476, 1.691, 10.792], [9.66, 3.036, 8.011], [7.419, 5.378, 10.408], [9.029, 7.041, 8.763], [10.364, 6.546, 6.232], [6.956, 3.012, 6.026], [6.589, 1.735, 8.686], [8.534, 3.008, 5.629], [9.867, 3.431, 6.437], [9.934, 3.084, 12.761], [0.785, 9.933, 13.64], [7.341, 9.453, 5.763], [6.188, 7.104, 24.345], [8.58, 8.853, 22.338], [3.38, 0.103, 24.292], [5.405, 7.918, 17.07], [5.859, 1.854, 22.534], [9.997, 0.1, 22.823], [6.187, 0.104, 24.345], [3.331, 8.855, 22.336], [10.163, 8.824, 19.859], [5.012, 1.648, 18.282], [10.139, 0.189, 20.685], [0.576, 1.925, 20.074], [4.564, 6.237, 13.944], [7.332, 8.853, 23.922], [10.456, 7.034, 20.804], [3.64, 2.417, 19.639], [4.746, 7.104, 22.818], [1.953, 3.466, 20.249], [3.534, 8.768, 19.972], [6.002, 9.843, 16.273], [4.781, 6.142, 17.726], [5.859, 5.353, 22.533], [3.33, 1.855, 22.336], [0.938, 0.1, 24.348], [3.33, 5.357, 22.336], [10.333, 2.074, 18.262], [8.628, 3.605, 24.297], [4.579, 5.437, 19.606], [2.083, 5.351, 23.923], [6.187, 3.605, 24.347], [0.608, 8.852, 22.535], [7.751, 1.595, 17.286], [7.333, 5.353, 23.923], [2.083, 1.851, 23.923], [0.592, 8.985, 14.901], [7.332, 1.853, 23.924], [0.938, 3.602, 24.351], [3.378, 3.603, 24.291], [3.635, 8.675, 17.942], [3.404, 4.85, 14.749], [8.58, 1.855, 22.339], [8.24, 6.164, 18.428], [10.006, 8.997, 17.932], [3.38, 7.104, 24.294], [9.996, 7.101, 22.823], [4.747, 3.605, 22.819], [2.23, 1.035, 19.336], [4.892, 3.647, 20.689], [8.198, 7.774, 19.752], [0.849, 5.308, 20.253], [0.608, 5.352, 22.536], [4.92, 7.309, 20.626], [2.603, 6.137, 19.609], [6.727, 5.214, 19.242], [0.607, 1.852, 22.538], [9.343, 2.91, 16.757], [9.996, 3.629, 20.704], [6.022, 8.898, 18.731], [0.94, 7.101, 24.348], [2.084, 8.85, 23.922], [9.996, 3.601, 22.824], [1.619, 8.927, 19.72], [8.629, 7.104, 24.298], [8.629, 0.102, 24.296], [3.732, 3.927, 18.342], [6.783, 8.966, 20.533], [4.747, 0.105, 22.82], [6.407, 0.357, 18.025], [5.858, 8.854, 22.532], [4.732, -0.233, 20.656], [8.58, 5.356, 22.338], [4.453, 7.583, 15.345], [1.657, 10.102, 17.235], [7.392, 0.186, 19.867], [8.284, 4.528, 17.017], [2.172, 5.802, 16.969], [1.949, 2.985, 13.945], [8.557, 5.592, 14.549], [5.701, 3.841, 16.588], [8.651, 9.324, 15.777], [7.466, 2.852, 20.267], [10.265, 5.602, 18.583], [8.449, 2.48, 14.854], [1.492, 7.118, 11.015], [4.494, 9.755, 13.96], [6.19, 5.231, 14.254], [7.418, 7.177, 16.891], [0.371, 3.637, 15.705]]}, "run_times": ["melt and quench of 2 cells with the learned potential PET-MAD, 64 runs (160 atoms): 2,282 to 7,462 s each on 4 vCPUs (AMD EPYC, Intel Xeon).", "r²SCAN relaxation, 126 runs (160 atoms): 100 to 864 s each on 16 vCPUs (AMD EPYC, Intel Xeon).", "HSE06 single point, 4 runs (160 atoms): 441 to 710 s each on 16 vCPUs (AMD EPYC, Intel Xeon)."]}